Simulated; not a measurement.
{"formula": "LiAu", "space_group": "Pm-3m", "property": "Mössbauer parameters", "of": {"nucleus": "197Au"}, "method": {"name": "r²SCAN", "program": "dft", "known_error": "In our tests on ten salts, and no alloy, its splittings missed the measured ones by 0.4 mm/s on average, and by as much where they were small."}, "notes": ["The parameters are for atoms at rest. They are calculated with harder PAW data than usual. Velocities are for the γ ray of 77.3 keV.", "The line was fitted to shifts from −1.47 to +2.45 mm/s, so one outside that range may be further off.", "The values leave out spin–orbit coupling."], "values": {"sites": {"Au": {"isomer_shift_mm_per_s": null, "quadrupole_splitting_mm_per_s": 0}}}, "structure": {"cell": {"a": 3.093}, "sites": [["Li", "1a", 0, 0, 0], ["Au", "1b", 0.5, 0.5, 0.5]], "relaxed_in": "r²SCAN", "starting_structure": "a calculated one from the Materials Project"}, "ground_state": {"method": "r²SCAN", "program": "dft", "energy_above_hull_meV_per_atom": 0, "magnetic_order": "none"}, "notes_on_the_results": {"notes": ["At Au the isomer shift comes out as +4.39 mm/s.", "By Löwdin's projections, Au's d orbitals hold 9.84 electrons. These counts move charge from anions to cations, so they compare only between sites with like neighbours, and to about 0.03 electron.", "The isomer shift is against a source in Pt, from the density at the nucleus by a straight line that is fitted to the measured shifts of 12 sites. It misses those by nearly a fifth of their range, so the shift isn't given as a value."]}, "run_times": {"this_property": ["r²SCAN single point with electric field gradients, 2 runs (2 atoms, 800 eV cutoff): 10 s (13,500 k-points) and 28 s (37,044 k-points) on 4 vCPUs (Intel Xeon).", "r²SCAN single point (2 atoms, 6,750 k-points): 6 s on 4 vCPUs (Intel Xeon).", "Together these used 2.9 vCPU-minutes."]}}